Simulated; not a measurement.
{"formula": "LiLaBe2H8", "space_group": "P-3", "property": "band gap", "method": {"name": "HSE06, without phonons or spin–orbit coupling, but for the values that name the coupling", "program": "dft", "known_error": "In our tests on crystals other than halides to which it gave 4 to 6 eV, HSE06 missed 14 measured band gaps by 0.4 eV on average, nearly always too narrow, and 28 edges of absorption by as much, either way."}, "notes": ["HSE06's band edges were sought on its k-mesh, at points where the ground state's bands lie at or near their edges, and where its own levels pointed to a narrower gap. So a place that symmetry doesn't fix is usually taken from those bands, and is only rough.", "Coordinates of k are in the reciprocal axes of the conventional cell."], "structure": {"cell": {"a": 4.499, "c": 6.676}, "sites": [["Li", "1a", 0, 0, 0], ["La", "1b", 0, 0, 0.5], ["Be", "2d", "1/3", "2/3", 0.2487], ["H", "2d", "1/3", "2/3", 0.4735], ["H", "6g", 0.0675, 0.3316, 0.2045]], "relaxed_in": "r²SCAN", "starting_structure": "a calculated one from the Alexandria database"}, "values": {"band_gap_eV": 4.27, "gap_type": "indirect", "valence_top_at": "near k = (0.16, 0.11, 0.44)", "conduction_bottom_at": "A", "least_direct_gap_eV": 4.36, "least_direct_gap_at": "A", "band_gap_with_spin_orbit_eV": 4.23}, "ground_state": {"method": "r²SCAN", "program": "dft", "energy_above_hull_meV_per_atom": 0, "band_gap_eV": 3.72, "magnetic_order": "none"}, "notes_on_the_results": {"notes": ["The gap with spin–orbit coupling is HSE06's, less the 0.04 eV that the coupling takes from the gap in r²SCAN on this structure."]}, "run_times": {"this_property": ["HSE06 single point with band energies (12 atoms, 48 k-points, bands at 5 k-points): 5 s on 16 vCPUs (AMD EPYC).", "r²SCAN+SOC single point with band energies (12 atoms, 81 k-points, with a search for the band edges over many further k-points): 4 s on 16 vCPUs (AMD EPYC).", "Together these used 2.4 vCPU-minutes.", "Of these, the runs added for a study of the band edges with spin–orbit coupling (methods run: r²SCAN+SOC) used 64 vCPU-seconds.", "A calculation may also rest on runs that weren't added for it."]}}